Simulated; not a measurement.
{"formula": "K2NpSnS4", "space_group": "P2/m", "property": "Mössbauer parameters", "of": {"nucleus": "119Sn"}, "method": {"name": "r²SCAN+rVV10", "program": "dft", "known_error": "In our tests its isomer shifts missed 27 measured ones by 0.12 mm/s on average, and its splittings were typically a quarter off, and too large for tin(II)."}, "notes": ["The parameters are for atoms at rest. Velocities are for the γ ray of 23.87 keV. The splitting has the sign of eQVzz, for the excited level's tabulated quadrupole moment Q of −132 mb (Stone, IAEA, INDC(NDS)-0833, 2021).", "The hyperfine field rests on the calculated magnetic order, leaves out its orbital and dipolar parts, and isn't given as a value. At Sb in Pd₂MnSb it was 15% too large (Phys. Rev. C 13, OSTI 7362589).", "The isomer shift is against CaSnO₃ or SnO₂, from the density at the nucleus by a straight line that is fitted to the measured shifts of 27 sites. How well it ranks similar crystals hasn't been tested.", "Spin–orbit coupling is left out, which can move the gradients at and beside Np and Sn. In our tests it moved some heavy elements' by next to nothing, and Bi's in Bi₂Se₃ by over half.", "The gradients are those of the magnetic state, whose order, uneven filling of the orbitals or slight distortion can give a site a gradient or an asymmetry that the structure's symmetry forbids.", "The remaining notes are on the crystal's structure and ground state.", "A partly filled 5f shell has several states in r²SCAN, and a calculation can end in one that is up to 0.1 eV per atom above the lowest, with another gap and another ranking of the magnetic orders.", "The ground state's moments on neptunium are the spins alone, without the orbital moments that spin–orbit coupling brings. The real moments on neptunium, and their order, may be quite different, or they may vanish.", "r²SCAN puts the filled 5f levels of neptunium too high and the empty ones too low, so the real gap may be much wider than r²SCAN's.", "r²SCAN+rVV10 can choose the wrong magnetic order, or give one to a crystal that really has none."], "values": {"sites": {"Sn": {"isomer_shift_mm_per_s": 3.87, "quadrupole_splitting_mm_per_s": -0.13, "Vzz_1e21_V_per_m2": 1.5, "asymmetry": 0.31, "Vzz_axis": "towards a neighbouring S", "contact_hyperfine_field_T": null}}}, "structure": {"cell": {"a": 7.258, "b": 4.107, "c": 7.493, "beta": 107.78}, "sites": [["K", "1a", 0, 0, 0], ["K", "1e", 0.5, 0.5, 0], ["Np", "1f", 0, 0.5, 0.5], ["Sn", "1g", 0.5, 0, 0.5], ["S", "2m", 0.2217, 0, 0.7033], ["S", "2n", 0.2433, 0.5, 0.2955]], "relaxed_in": "r²SCAN+rVV10", "starting_structure": "a calculated one from the Alexandria database"}, "ground_state": {"method": "r²SCAN+rVV10", "program": "dft", "energy_above_hull_meV_per_atom": 13, "magnetic_order": "antiferromagnetic"}, "notes_on_the_results": {"notes": ["At Sn the calculation gives a contact hyperfine field of zero.", "By Löwdin's projections, Sn's valence shell holds 1.88 s and 1.62 p electrons, of which the p orbital along the axis of Vzz holds 0.52 electrons, and the two across it 0.55 each on average. These counts move charge from anions to cations, so they compare only between sites with like neighbours, and to about 0.03 electron. In our tests an imbalance of under 0.2 electron followed the gradient poorly. In a few test crystals an s electron was worth about +3.6 mm/s of shift, and a p electron −0.4."]}, "run_times": {"this_property": ["r²SCAN+rVV10 single point with electric field gradients (16 atoms, 100 k-points, spin-polarised): 77 s on 16 vCPUs (Intel Xeon).", "r²SCAN+rVV10 single point (16 atoms, 100 k-points, spin-polarised): 1.8 min on 16 vCPUs (Intel Xeon).", "Together these used 50 vCPU-minutes."]}}